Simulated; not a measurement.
{"formula": "Y2Cr2Si2C", "space_group": "C2/m", "property": "magnetic moments under pressure", "method": {"name": "r²SCAN, from cells of slightly less and more volume with the shape and atoms relaxed, at 0 K", "program": "dft", "known_error": "In our tests of r²SCAN on three strongly magnetic metals, the net moment's fall with pressure was within 12% of the measured one in two of them, but three times too small in YFe₂, and in 29 crystals whose d ln m/d ln V was 1 or more, another meta-GGA found no magnetic order in half, and typically differed by a factor of two in the rest."}, "notes": ["The remaining notes are on the crystal's structure and ground state.", "r²SCAN can give a metal moments that are too large, or that the real one lacks, and can choose the wrong order."], "values": {"log_moment_slope_with_log_volume": 1.91, "hydrostatic_bulk_modulus_GPa": 105}, "structure": {"cell": {"a": 10.726, "b": 3.901, "c": 6.968, "beta": 126.7}, "sites": [["Y", "4i", 0.4315, 0, 0.7061], ["Cr", "4i", 0.2038, 0, 0.0814], ["Si", "4i", 0.1394, 0, 0.6763], ["C", "2a", 0, 0, 0]], "relaxed_in": "r²SCAN", "starting_structure": "a calculated one from the Open Quantum Materials Database"}, "ground_state": {"method": "r²SCAN", "program": "dft", "energy_above_hull_meV_per_atom": 0, "magnetic_order": "antiferromagnetic"}, "notes_on_the_results": {"notes": ["With 2% less and more volume (steps of 0.02 in ln V), and the shape and atoms relaxed, in the same magnetic order, the pressure changes by +2.18 and −2.02 GPa, which is a bulk modulus of 105 GPa. Each 1% of volume changes a by 0.32%, b by 0.40% and c by 0.31%, and the angles too.", "The integral of the spin density's size, which is 0.88 μB per atom, changes by −3.97% when squeezed and by +3.68% when stretched, so d ln m/d ln V is 1.91."]}, "run_times": {"this_property": ["r²SCAN relaxation in a fixed cell, 7 runs (14 atoms, 432 k-points, spin-polarised): from 15 s (2 steps) to 44 s (3 steps) on 16 vCPUs, summing to 3.2 min."]}}